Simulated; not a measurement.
{"material": "amorphous Si₃N₄", "defect": "Be in place of Si", "method": "These results are calculated by density functional theory, in the hybrid HSE06 unless a key names another functional. The film is modelled by 6 periodic cells, with no surface, which were chosen from 32 for a low energy, a wide gap and few dangling bonds. First learned NEP potentials quenched them from the melt at about 20 K/ps and a chosen density, with springs against gas molecules, and the learned PET-MAD-S 1.6 annealed those. r²SCAN then aged each by keeping whichever of over 100 local disturbances lowered it, and r²SCAN+rVV10 relaxed it to zero stress. Plain r²SCAN then relaxed its atoms once more. Each site is a random Si atom of a cell. The film only relaxes about the defect, and isn't melted or annealed with it, so an impurity that was there during growth may be bonded otherwise. Our plane-wave PAW DFT code relaxed each charge at fixed volume and spin, first in r²SCAN (500 eV) from distorted starts and from the neighbouring charges' structures, and then in HSE06 (450 eV) from the best of those, at Γ. Spin–orbit coupling and zero-point motion are left out. Charged cells have Kumagai and Oba's correction, and vertical levels that of Gake et al., both in our own code, with the film's dielectric constants from perturbation theory in r²SCAN, at Γ in one to three of its cells.", "known_error": "In our tests, mostly on vacancies, H and main-group guests in oxides and nitrides, a site's thermodynamic level in HSE06 moved by 0.05 eV in VASP at the same structures (root mean square), by 0.2 in a cell four times as large, and by 0.2 with 60% more starts, which moved a mean of six sites by 0.1. Most hardly moved, and a few by 1 eV or more. Those starts moved HSE06's vertical levels by 0.4 eV, and formation energies in both HSE06 and r²SCAN by 0.2, apart from two sites in Si₃N₄. Where we compared them, HSE06's gaps of such cells lay from about 1.5 eV under measured ones (SiO₂ and AlN) to about 1 over (Nb₂O₅), so whether a level near an edge is in a real film's gap isn't settled.", "check_against_measurements": "We found no measured level of an identified defect in an amorphous nitride. In HSE06, eleven vertical levels in amorphous oxides were 0.9 eV from measured absorption, photoemission and detrapping energies (root mean square), which misses our bar of 0.6, though an absorption also has the attraction that these leave out. The error in a change was 1.2 eV, against 2.1 for predicting none. HSE06's thermodynamic levels in two silicate glasses failed against redox potentials in melts: under 80% of pairs were in order, and changes were worse than predicting none. A melt compensates each charge and these cells don't, and the errors follow the defect's charge, by about 1 eV for each unit.", "definitions": "A level is the Fermi level at which two relaxed charges are equal in energy, whatever barrier lies between them. A vertical level keeps the atoms of its first charge, and has no attraction between electron and hole. Each method's edges are its own highest filled and lowest empty levels of the same cell with nothing added. They can be tail states, and they and the film's own traps can lie on the miscoordinated atoms that a fast quench leaves. U is the level at which a charge gains an electron less that at which it loses one. It is given only at sites where every carrier is on or beside the defect, and the spin on the Be changes in both steps with no bond between anions made or broken, so its mean needn't be the difference of the mean levels. A carrier counts as spread if under about half of it lies in a sphere of 15 atoms' volume. So small a cell can't hold a shallow, hydrogen-like state. A state with no unpaired electron is spin-restricted. Each method has its own state of each charge, which is the lowest that it found, except that one with a spread carrier has to be 0.7 eV lower to count, and one with a carrier trapped elsewhere 0.5 eV. Charges that weren't tried can be lower, as the film itself can trap further carriers. A bond is any contact within 0.45 Å of the covalent radii's sum that no third atom bridges at over 80°. Formation energies have the Fermi level at the method's own valence edge, and exchange atoms with hcp Be and Si. They leave out what the glass itself gained, where undoing the defect shows a gain. If the Be held all the change, its formal valence would be the charge plus 4. An atom's spin or share is that in its Voronoi cell.", "charges_tried": ["0", "−1", "−2"], "site": "5 of 6", "place_angstrom": [0.91, 1.52, 2.78], "bonds_of_the_Si_that_was_there_in_r2scan": "N at 1.70, N at 1.73, N at 1.82, N at 1.88 Å", "the_host_cells_atoms_by_number_of_bonds_in_r2scan": {"N": {"3": 62, "4": 2}, "Si": {"4": 46, "5": 2}}, "structure_before_relaxing_made_from_the_r2scan_host": {"lattice_angstrom": [[10.525, -0.231, 0.111], [-0.231, 10.888, -0.115], [0.111, -0.115, 10.634]], "positions_angstrom": {"N1": [6.14, 2.13, 5.63], "N2": [4.15, 8.65, 9.41], "N3": [0.0, 9.87, 6.11], "N4": [9.1, 1.1, 1.69], "N5": [2.66, 4.14, 2.03], "N6": [0.7, 3.73, 5.88], "N7": [0.6, 5.98, 2.21], "N8": [2.1, 9.37, 7.78], "N9": [10.3, 8.04, 4.06], "N10": [5.44, 8.87, 4.57], "N11": [0.12, 5.37, 7.87], "N12": [2.52, 6.54, 8.42], "N13": [10.25, 6.74, 10.46], "N14": [2.95, 8.1, 3.12], "N15": [2.86, 10.4, 5.28], "N16": [4.92, 2.4, 8.09], "N17": [0.61, 7.28, 6.35], "N18": [9.26, -0.08, 9.71], "N19": [9.66, 2.34, 9.97], "N20": [4.09, 3.38, 10.2], "N21": [3.01, 10.22, 1.38], "N22": [3.93, 6.18, 0.25], "N23": [1.98, 7.76, 0.43], "N24": [7.97, 9.68, 3.12], "N25": [8.22, 8.2, 5.68], "N26": [0.35, 0.19, 3.72], "N27": [6.12, 10.61, 1.55], "N28": [1.26, 1.12, 6.49], "N29": [5.15, 4.62, 6.05], "N30": [10.47, 2.83, 3.38], "N31": [7.03, 5.16, 3.85], "N32": [1.1, 1.26, 0.99], "N33": [8.49, 5.02, 9.68], "N34": [3.44, 2.35, 5.84], "N35": [2.41, 1.85, 3.49], "N36": [1.78, 5.57, 4.56], "N37": [8.13, 8.81, 0.47], "N38": [6.83, 9.54, 8.66], "N39": [6.42, 5.4, 0.99], "N40": [5.69, 7.95, 1.97], "N41": [5.95, 7.3, 7.39], "N42": [8.55, 3.98, 1.61], "N43": [3.24, 7.78, 5.89], "N44": [8.38, 3.35, 5.62], "N45": [6.32, 7.19, 10.03], "N46": [8.67, 6.76, 2.26], "N47": [4.72, 10.14, 7.23], "N48": [7.15, 2.58, 10.06], "N49": [4.84, 0.74, 3.73], "N50": [4.03, 1.66, 1.36], "N51": [7.44, 1.88, 3.26], "N52": [3.21, 0.65, 9.47], "N53": [7.64, 5.71, 6.67], "N54": [7.04, 10.66, 5.75], "N55": [5.97, 4.81, 8.76], "N56": [2.23, 3.36, 8.13], "N57": [9.67, 5.49, 4.77], "N58": [7.55, 1.21, 7.78], "N59": [4.93, 3.42, 3.47], "N60": [4.44, 6.27, 3.86], "N61": [1.66, 4.91, 10.36], "N62": [8.75, 7.65, 8.43], "N63": [0.15, 9.09, 1.59], "N64": [9.34, 1.27, 5.51], "Si65": [6.0, 5.54, 7.22], "Si66": [1.6, 10.38, 6.49], "Si67": [8.34, 9.19, 9.41], "Si68": [9.95, 9.41, 3.14], "Si69": [3.11, 4.68, 0.42], "Si70": [2.07, 8.8, 1.75], "Si71": [3.39, 1.04, 4.69], "Si72": [2.76, 0.76, 0.57], "Si73": [5.68, 3.25, 9.38], "Si74": [6.94, 5.61, 9.91], "Si75": [6.44, 10.62, 7.35], "Si76": [1.4, 4.75, 3.05], "Si77": [4.68, 0.23, 2.08], "Si78": [8.56, 3.54, 10.53], "Si79": [7.62, 5.35, 2.2], "Si80": [7.73, 0.42, 2.46], "Si81": [8.31, 1.43, 9.26], "Si82": [0.03, 0.45, 5.46], "Si83": [3.52, 10.02, 8.53], "Si84": [10.05, 1.04, 0.24], "Si85": [0.92, 6.4, 0.55], "Si86": [4.72, 7.88, 3.34], "Si87": [3.43, 2.38, 8.95], "Si88": [5.4, 6.75, 0.8], "Si89": [5.9, 2.08, 3.99], "Si90": [7.67, 7.37, 7.05], "Si91": [4.92, 2.91, 6.47], "Si92": [7.75, 1.63, 6.09], "Si93": [7.14, 9.31, 4.81], "Si94": [3.21, 7.25, 9.87], "Si95": [9.61, 6.15, 8.97], "Si96": [9.91, 2.84, 5.18], "Si97": [3.59, 2.8, 2.58], "Si98": [9.41, 7.81, 1.01], "Si99": [4.15, 9.3, 5.74], "Si100": [8.1, 4.95, 5.23], "Si101": [0.47, 5.53, 5.91], "Si102": [5.34, 4.91, 4.3], "Si103": [8.87, 2.61, 2.54], "Si104": [2.08, 7.7, 7.17], "Si105": [9.96, 6.51, 3.39], "Si106": [2.89, 6.87, 4.43], "Si107": [6.92, 9.07, 1.65], "Si108": [1.61, 4.97, 8.63], "Si109": [10.02, 8.13, 5.72], "Si110": [5.72, 8.21, 8.82], "Si111": [1.89, 2.71, 6.55], "Be112": [0.91, 1.52, 2.78]}}, "gap_in_hse06_ev": 4.1, "gap_in_r2scan_ev": 3.12, "levels": [{"charges": "0/−1", "above_valence_edge_in_hse06_ev": 0.6, "below_conduction_edge_in_hse06_ev": 3.51, "above_valence_edge_in_r2scan_ev": 0.23, "notes_on_hse06": ["Here a carrier lies mainly on the film's atoms beyond the defect's first neighbours at charge 0, in a trap that the film has anyway or that the defect made."]}, {"charges": "−1/−2", "above_valence_edge_in_hse06_ev": 1.01, "below_conduction_edge_in_hse06_ev": 3.1, "above_valence_edge_in_r2scan_ev": 0.4, "notes_on_hse06": ["Here the spin changes on the atoms beside the Be, and hardly on the Be itself."]}], "vertical_levels": [{"from_charge": "−1", "to_charge": "−2", "above_valence_edge_in_hse06_ev": 1.96, "below_conduction_edge_in_hse06_ev": 2.14}], "states_in_hse06": [{"charge": "0", "unpaired_electrons": 2, "carriers": "some trapped elsewhere in the film", "lowest_of_the_charges_tried_at_fermi_levels": "below 0.60 eV", "formation_energy_in_r2scan_ev": 2.21, "bonds_of_the_added_Be": "N at 1.63, N at 1.69, N at 1.76 Å", "atoms_with_most_spin": [{"atom": "N54", "spin": 0.7, "from_the_added_atom_angstrom": 5.5, "bonds": "Si at 1.71, Si at 1.76, Si at 2.11 Å"}, {"atom": "N35", "spin": 0.53, "from_the_added_atom_angstrom": 1.7, "bonds": "Be at 1.69, Si at 1.74, Si at 1.75 Å"}, {"atom": "N50", "spin": 0.34, "from_the_added_atom_angstrom": 3.1, "bonds": "Si at 1.74, Si at 1.76, Si at 1.78 Å"}], "other_minima": [{"uncorrected_energy_over_this_in_hse06_ev": 0.83, "unpaired_electrons": 0, "carriers": "some spread over the cell"}], "unpaired_electrons_tried_in_either_method": [0, 2], "starts": {"HSE06": 4, "r²SCAN": 14}, "largest_force_ev_per_angstrom": 0.023, "relaxed_positions_of_atoms_that_moved_over_0.15_angstrom": {"N30": [10.42, 3.11, 3.47], "N32": [1.11, 1.14, 0.87], "Si76": [1.23, 4.67, 3.07], "Be112": [1.08, 1.2, 2.63]}}, {"charge": "−1", "unpaired_electrons": 1, "carriers": "on or beside the defect", "lowest_of_the_charges_tried_at_fermi_levels": "above 0.60 eV and below 1.01 eV", "formation_energy_in_r2scan_ev": 2.44, "correction_included_in_hse06_ev": 0.29, "bonds_of_the_added_Be": "N at 1.63, N at 1.69, N at 1.77 Å", "atoms_with_most_spin": [{"atom": "N35", "spin": 0.57, "from_the_added_atom_angstrom": 1.7, "bonds": "Be at 1.69, Si at 1.75, Si at 1.76 Å"}, {"atom": "N50", "spin": 0.29, "from_the_added_atom_angstrom": 3.2, "bonds": "Si at 1.74, Si at 1.76, Si at 1.78 Å"}], "unpaired_electrons_tried_in_either_method": [1], "starts": {"HSE06": 3, "r²SCAN": 8}, "largest_force_ev_per_angstrom": 0.033, "relaxed_positions_of_atoms_that_moved_over_0.15_angstrom": {"N30": [10.44, 3.1, 3.47], "N32": [1.11, 1.14, 0.86], "Si76": [1.23, 4.66, 3.07], "Be112": [1.07, 1.2, 2.63]}}, {"charge": "−2", "unpaired_electrons": 0, "lowest_of_the_charges_tried_at_fermi_levels": "above 1.01 eV", "formation_energy_in_r2scan_ev": 2.84, "correction_included_in_hse06_ev": 1.0, "bonds_of_the_added_Be": "N at 1.62, N at 1.63, N at 1.81 Å", "unpaired_electrons_tried_in_either_method": [0], "starts": {"HSE06": 1, "r²SCAN": 6}, "largest_force_ev_per_angstrom": 0.016, "relaxed_positions_of_atoms_that_moved_over_0.15_angstrom": {"N30": [10.38, 3.15, 3.48], "N32": [1.13, 1.14, 0.86], "Si76": [1.24, 4.62, 3.06], "Be112": [1.15, 1.17, 2.67]}}]}